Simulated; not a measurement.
{"formula": "AgGaS2", "space_group": "I-42d", "property": "point defect", "of": {"defect": "Ga vacancy"}, "method": {"name": "HSE06 supercell at one k-point, with the atoms held where r²SCAN left them after a search in PBEsol, and corrected for its size", "program": "VASP 6.6.1, with our DFT code for the band gap and the permittivities, and pydefect 0.10.1 for the correction", "known_error": "This sort of defect wasn't checked systematically, but donors' levels deeper than 0.1 eV were 0.3 eV from measured ones on average, and anion vacancies' 0.5 eV."}, "notes": ["Charges from +3 to −3 were calculated, in a supercell of 48 atoms whose images lie 10.5 Å apart. There, at one mean-value k-point, away from Γ, VASP relaxed 42 defect structures with PBEsol, and then, with r²SCAN, the best at each charge that the defect held. A relaxation stops, often at its first step in the second functional, once it is predicted to gain under 4 meV more in the first or 8 meV in the second, and that gain is counted. One that runs out of steps may have up to 50 meV left. The size correction (after Kumagai and Oba) uses a static permittivity of 9.0 to 9.1 by axis.", "Only the nearest neighbours are listed, so longer bonds may be left out.", "The remaining notes are on the crystal's structure and ground state.", "r²SCAN puts Cu's and Ag's filled d levels too high, so such a compound's gap is typically 0.6 to 1.1 eV too narrow, and can close."], "caution": "Some of these results are doubtful; see the notes after them.", "values": {"host_band_gap_eV": 2.25, "stable_charges": null, "transition_levels": [{"charges": "+2/+1", "above_valence_band_eV": 0.03, "below_conduction_band_eV": 2.22}, {"charges": "+1/-1", "above_valence_band_eV": null, "below_conduction_band_eV": null}, {"charges": "-1/-3", "above_valence_band_eV": null, "below_conduction_band_eV": null}]}, "structure": {"cell": {"a": 5.756, "c": 10.391}, "sites": [["Ag", "4a", 0, 0, 0], ["Ga", "4b", 0, 0, 0.5], ["S", "8d", 0.2893, 0.25, 0.125]], "relaxed_in": "r²SCAN", "starting_structure": "a measured one from the Crystallography Open Database"}, "ground_state": {"method": "r²SCAN", "program": "our DFT code", "energy_above_hull_meV_per_atom": 0, "magnetic_order": "none"}, "notes_on_the_results": {"notes": ["VASP then ran HSE06 on eight of the defect's structures and on the perfect cell, with the atoms held. Those are the states that were stable in r²SCAN or might become so, and the hybrid hasn't tested any other charge. The valence-band top is the perfect cell's highest level, moved by r²SCAN's step from its k-point to the true top, and the gap of 2.2 eV is HSE06's by our DFT code.", "A hybrid can put a charge's structures and spins in another order than r²SCAN does, and tends to favour bonds between anions. So any other one that r²SCAN had relaxed was to be repeated too, if by r²SCAN's differences of energy it would come within 0.2 eV of being stable in HSE06, or within 0.8 eV where it has more such bonds than r²SCAN's choice. That added one run, at a charge of −1. For the charge of −1, a state with one more such bond and no unpaired electron lies 0.58 eV below the first one that HSE06 ran, and takes its place. r²SCAN had put it 0.08 eV above its own choice.", "The level (+2/+1) lies 0.03 eV above the valence-band top and 2.22 eV below the conduction-band bottom.", "At a charge of −3, its 4 nearest S (at first 2.29 Å away) move about 0.1 Å inwards. At a charge of −1, its 4 nearest S (at first 2.29 Å away) move by 0.1 to 0.5 Å inwards, and two S have formed a bond of 2.09 Å. At a charge of +1, one S atom nearby moves 2.1 Å, into the empty site, and then has 2 S at 2.06 to 2.12 Å. At a charge of +2, with one unpaired electron and 65% of the atoms' spin on two S, one S atom nearby moves 2.1 Å, into the empty site, and then has 2 S at 2.05 to 2.11 Å.", "At a charge of +1 and 0 at least one starting structure didn't settle, or rearranged the whole cell, and is left out. At a charge of −1 or above, the vacancy's holes can bond the anions around it in many ways. So further starting structures brought those anions together, or moved one towards the empty site. The most promising new structures, if any, were also relaxed in r²SCAN, and count where it finds them clearly lower. A still lower one isn't ruled out. That near the valence-band top, and at so high a charge, (+2/+1) may not lie in the gap at all, given the error of the correction for the cell's size.", "The study in r²SCAN has these doubts, which the hybrid hasn't tested. With the Fermi level at the conduction-band bottom, Ag on Ga's site and a distant vacancy of Ag together may cost less, so there this vacancy may turn into such a pair.", "Separate calculations, on this crystal or similar ones, suggest that, at a charge of −1 or −2, the vacancy may have a lower structure than this search found, in which an atom of another element has left its own site for the empty one. So the values that this is estimated to change most aren't given, and others may be off by some tenths of an eV. The other values and notes are for the structures that were found, which may persist behind a barrier that wasn't calculated."]}, "run_times": {"this_property": ["Our DFT code, r²SCAN single point (8 atoms, 75 k-points): 6 s on 4 vCPUs (AMD EPYC).", "Our DFT code, HSE06 single point with band energies (8 atoms, 75 k-points, bands at 1 k-point): 32 s on 16 vCPUs (AMD EPYC).", "Our DFT code, r²SCAN single point with band energies (8 atoms, 5×5×5 k-mesh, bands at 4 k-points): 8 s on 4 vCPUs (AMD EPYC).", "Our DFT code, r²SCAN DFPT Γ-point phonons, permittivity and Born charges with their ground state (8 atoms, 5×5×5 k-mesh, further k-points of its own for the field's response): 34 s on 16 vCPUs (AMD EPYC).", "pydefect, finite-size charge corrections, 62 runs: 2 to 3 s each on 4 vCPUs, summing to 2.3 min.", "Its runs, timed or not, include those on the perfect crystal, and the semilocal search for the defect's structures."]}}